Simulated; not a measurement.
{"formula": "C7H8O2", "space_group": "P2_1/c", "property": "orbital make-up of the electronic states", "method": {"name": "r²SCAN+rVV10, with Löwdin's projections of the states", "program": "our DFT code", "known_error": "In our tests on 61 crystals, our DFT code and VASP agreed within 0.05 eV on a centre and 1 point on a share nine times in ten, but another choice of orbitals often changes a share by 10 to 60% of itself, and typically moves a centre by 0.1 eV, or by 0.3 for an early metal's d and 0.7 for a metal's p."}, "notes": ["Our DFT code projects the states on free atoms' orbitals, made orthogonal by Löwdin's method, and our own script averages over energy, so counts and shares are approximate.", "A shell's centre is the mean energy of the middle 80% of its filled states, over all its element's atoms, and its marks are the means around their 10% and 90% points. Its count includes its share of the bonds, so a formally empty shell has one too.", "What a shell has below the lowest energy that is counted, as in the 2s bands of N, O and F, is left out, so its count can be short.", "Energies are from the valence-band top, and states are counted down to −12 eV. A shell may have gaps between its marks, so its centre is a mean and needn't be a level. Weight in a distant band can pull a mark far out, and the centre too.", "The shares of the highest filled and the lowest empty state are means over any states that are degenerate with them. Those within 0.3 eV can differ, since a flatter band nearby can outweigh that state.", "The rest of the states lies in shells that aren't named, such as most elements' outer s, or in no orbital, as between the atoms.", "The remaining notes are on the crystal's structure and ground state.", "In a crystal of molecules, the gap in r²SCAN+rVV10 was typically 35 to 45% narrower than by G₀W₀ in our tests."], "structure": {"cell": {"a": 9.802, "b": 8.08, "c": 7.479, "beta": 108.11}, "sites": [["C", "4e", 0.0655, 0.0359, 0.2642], ["C", "4e", 0.1591, 0.5976, 0.7281], ["C", "4e", 0.2323, 0.2513, 0.2397], ["C", "4e", 0.2722, 0.6812, 0.892], ["C", "4e", 0.3111, 0.5451, 0.7871], ["C", "4e", 0.3494, 0.1308, 0.3221], ["C", "4e", 0.4062, 0.0245, 0.1885], ["H", "4e", 0.0483, 0.5171, 0.3067], ["H", "4e", 0.083, 0.0539, 0.4142], ["H", "4e", 0.1168, 0.6702, 0.6009], ["H", "4e", 0.2701, 0.6552, 0.0332], ["H", "4e", 0.3008, 0.6935, 0.3658], ["H", "4e", 0.3626, 0.0462, 0.0384], ["H", "4e", 0.4299, 0.1726, 0.4496], ["H", "4e", 0.5201, -0.0033, 0.2401], ["O", "4e", 0.0966, 0.1965, 0.1895], ["O", "4e", 0.253, 0.103, 0.7138]], "relaxed_in": "r²SCAN+rVV10", "starting_structure": "a measured one from the Crystallography Open Database"}, "values": {"filled_shells": {"C 2p": {"electrons_per_atom": 2.7, "centre_eV": -4.19, "lower_mark_eV": -8.7, "upper_mark_eV": -0.8}, "H 1s": {"electrons_per_atom": 0.7, "centre_eV": -5.24, "lower_mark_eV": -9.1, "upper_mark_eV": -1.5}, "O 2p": {"electrons_per_atom": 4.4, "centre_eV": -3.32, "lower_mark_eV": -7.3, "upper_mark_eV": -0.5}}, "shares_within_0.3_eV_of_the_valence_band_top_percent": {"O 2p": 57, "C 2p": 37, "H 1s": 4, "the rest": 3}, "shares_within_0.3_eV_of_the_conduction_band_bottom_percent": {"C 2p": 57, "O 2p": 30, "H 1s": 5, "the rest": 7}, "shares_of_the_highest_filled_state_percent": {"O 2p": 56, "C 2p": 38, "H 1s": 4, "the rest": 2}, "shares_of_the_lowest_empty_state_percent": {"C 2p": 54, "O 2p": 33, "H 1s": 7, "the rest": 6}}, "ground_state": {"method": "r²SCAN+rVV10", "program": "our DFT code", "energy_above_hull_meV_per_atom": 294, "magnetic_order": "none"}, "notes_on_the_results": {"notes": ["The remaining notes are on the crystal's structure and ground state.", "Its volume ends 7% smaller than in the measured structure from which it began. The calculation leaves out thermal and zero-point expansion."]}, "run_times": {"this_property": ["Our DFT code, r²SCAN+rVV10 single point with density of states (68 atoms, 36 k-points, 336-point k-mesh for the density of states): 2.7 min on 16 vCPUs (Intel Xeon)."]}}